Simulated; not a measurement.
{"formula": "KFe3(SeO4)2(OH)6", "space_group": "R-3m", "property": "Bader charges", "method": {"name": "r²SCAN+U (U = 2.5 eV on Fe), with Bader's analysis of the density", "program": "our DFT code", "known_error": "In our tests on over 100 crystals, our DFT code's and VASP's mean charges of an element differed by 0.01 e in the median, and by about 0.3 e at most, in perchlorates, where our DFT code's match a calculation with all the electrons."}, "notes": ["Sites are numbered by element in the order of the structure's list, and are given only where an element's atoms differ by 0.05 e or more.", "A Bader charge is not an oxidation state: in a salt it's usually smaller, and in an alloy it also counts how the atoms share the space.", "Our own script averages the atoms' charges, and gives any maximum of the density on a bond between two like atoms of a non-metal or metalloid to those atoms.", "The remaining notes are on the crystal's structure and ground state.", "In our tests on oxides, the gap in r²SCAN with a U missed measured ones by 0.5 eV on average, and was about as often too wide as too narrow.", "r²SCAN+U can choose the wrong magnetic order, or give one to a crystal that really has none."], "caution": "The crystal's structure or ground state is in some doubt; see the notes after the results.", "values": {"mean_charges_e": {"K": 0.89, "Fe": 2.01, "H": 0.62, "Se": 2.98, "O": -1.19}, "charges_of_unlike_sites_e": {"O1": -1.11, "O2": -1.14, "O3": -1.26}, "mean_basin_volumes_Å3": {"K": 17.7, "Fe": 7.6, "H": 1.9, "Se": 8.3, "O": 15.0}}, "structure": {"cell": {"a": 7.427, "c": 17.516}, "sites": [["K", "3a", 0, 0, 0], ["Fe", "9d", 0.5, 0, 0.5], ["H", "18h", 0.1383, 0.8617, 0.55], ["Se", "6c", 0, 0, 0.312], ["O", "6c", 0, 0, 0.4052], ["O", "18h", 0.121, 0.879, 0.7199], ["O", "18h", 0.1258, 0.8742, 0.1393]], "relaxed_in": "r²SCAN+U (U = 2.5 eV on Fe)", "starting_structure": "a measured one from the Crystallography Open Database"}, "ground_state": {"method": "r²SCAN+U", "program": "our DFT code", "energy_above_hull_meV_per_atom": 0, "magnetic_order": "ferrimagnetic", "kind_of_order_is_decided_in_this_method": false}, "notes_on_the_results": {"notes": ["The remaining notes are on the crystal's structure and ground state.", "The magnetic order is undecided, since the lowest states are too close to rank with confidence.", "The gap depends on the order: in r²SCAN+U and on the same k-points, another state, with opposed spins and no net moment, has a gap that is 0.34 eV wider.", "A non-collinear magnetic order, of which none was calculated, is likely to be lower.", "In its magnetic order, a distortion shifts atoms by up to 0.01 Å, which is averaged out in the structure that is given."]}, "run_times": {"this_property": ["Our DFT code, r²SCAN+U single point with Bader charges (26 atoms, 6×6×6 k-mesh, spin-polarised): 56 s on 16 vCPUs (AMD EPYC)."]}}